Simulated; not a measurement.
{"series": "Ions by the loss of F from SbH₃₋ₙFₙ, in the gas", "what_changes": "the number of H ligands that F replaces, n", "about": "These values are gathered from the members' own records, and the series may have further members that aren't given here. A pair of members is compared in the methods that have both. The methods disagree on it if two put it in opposite orders, each by more than any stated margin, and it's otherwise too close to tell if one is within that margin. Signs are counted likewise. A percentage is null where the mean size is within the margin. Agreement between methods doesn't show that they're right.", "quantities": [{"quantity": "the threshold at 0 K of dissociative attachment, with the electron on what is lost, in eV", "methods_and_checks": ["A threshold is the least energy that an electron has to bring for the parts at rest, with no barrier or resonance calculated, and a negative one means that the step gives out energy. Single points in PySCF, in a triple-zeta basis with diffuse functions (quadruple zeta for CCSD(T)), on ωB97X-D3(BJ) structures, with a shared spin–orbit shift and, unless the value is vertical, zero-point energy. A member may never have been made. Each ion has the lowest form that any start reached. Other isomers weren't searched for, and may lie lower. Thresholds of attachment aren't checked against measurements."], "members": [{"member": "e⁻ + SbH2F → SbH2 + F⁻", "ωB97M-V": 0.96, "PBE0-D3(BJ)": 0.97, "r²SCAN-D4": 1.0, "B2GP-PLYP-D3(BJ)": 0.94, "CCSD(T)": 1.02}, {"member": "e⁻ + SbHF2 → SbHF + F⁻", "ωB97M-V": 1.27, "PBE0-D3(BJ)": 1.28, "r²SCAN-D4": 1.34, "B2GP-PLYP-D3(BJ)": 1.26, "CCSD(T)": 1.36}, {"member": "e⁻ + SbF3 → SbF2 + F⁻", "ωB97M-V": 1.6, "PBE0-D3(BJ)": 1.6, "r²SCAN-D4": 1.69, "B2GP-PLYP-D3(BJ)": 1.58, "CCSD(T)": 1.71}], "agreement": {"margin": 0.05, "all methods": {"on_each_member's_sign": {"agree": 3, "disagree": 0}, "on_each_pair's_order": {"agree": 3, "disagree": 0}}, "PBE0-D3(BJ) against ωB97M-V": {"on_each_member's_sign": {"agree": 3, "disagree": 0}, "on_each_pair's_order": {"agree": 3, "disagree": 0}, "mean_difference": 0.00667, "mean_absolute_difference_as_percent_of_the_mean_size": 0.5, "mean_absolute_difference_in_changes_between_members_as_percent_of_their_mean_size": 1.6}, "r²SCAN-D4 against ωB97M-V": {"on_each_member's_sign": {"agree": 3, "disagree": 0}, "on_each_pair's_order": {"agree": 3, "disagree": 0}, "mean_difference": 0.0667, "mean_absolute_difference_as_percent_of_the_mean_size": 5.2, "mean_absolute_difference_in_changes_between_members_as_percent_of_their_mean_size": 7.8}, "B2GP-PLYP-D3(BJ) against ωB97M-V": {"on_each_member's_sign": {"agree": 3, "disagree": 0}, "on_each_pair's_order": {"agree": 3, "disagree": 0}, "mean_difference": -0.0167, "mean_absolute_difference_as_percent_of_the_mean_size": 1.3, "mean_absolute_difference_in_changes_between_members_as_percent_of_their_mean_size": 1.6}, "CCSD(T) against ωB97M-V": {"on_each_member's_sign": {"agree": 3, "disagree": 0}, "on_each_pair's_order": {"agree": 3, "disagree": 0}, "mean_difference": 0.0867, "mean_absolute_difference_as_percent_of_the_mean_size": 6.8, "mean_absolute_difference_in_changes_between_members_as_percent_of_their_mean_size": 7.8}}}, {"quantity": "the threshold at 0 K of dissociative ionisation, in eV", "methods_and_checks": ["A threshold is the least energy that an electron has to bring for the parts at rest, with no barrier or resonance calculated, and a negative one means that the step gives out energy. Single points in PySCF, in a triple-zeta basis with diffuse functions (quadruple zeta for CCSD(T)), on ωB97X-D3(BJ) structures, with a shared spin–orbit shift and, unless the value is vertical, zero-point energy. A member may never have been made. Each ion has the lowest form that any start reached. Other isomers weren't searched for, and may lie lower. The check that follows covers only the members that are marked as within it. On 16 measured thresholds of dissociative ionisation (of halomethanes, three hydrides and three carbonyls), ωB97M-V is off by a mean of 0.25 eV (2.1%), which passes the limit of 3% that was set beforehand, as do its trends."], "members": [{"member": "e⁻ + SbH2F → SbH2⁺ + F + 2 e⁻", "ωB97M-V": 12.93, "PBE0-D3(BJ)": 12.92, "r²SCAN-D4": 13.16, "B2GP-PLYP-D3(BJ)": 12.91, "CCSD(T)": 12.96}, {"member": "e⁻ + SbHF2 → SbHF⁺ + F + 2 e⁻", "ωB97M-V": 13.27, "PBE0-D3(BJ)": 13.24, "r²SCAN-D4": 13.43, "B2GP-PLYP-D3(BJ)": 13.25, "CCSD(T)": 13.32}, {"member": "e⁻ + SbF3 → SbF2⁺ + F + 2 e⁻", "ωB97M-V": 13.59, "PBE0-D3(BJ)": 13.52, "r²SCAN-D4": 13.68, "B2GP-PLYP-D3(BJ)": 13.56, "CCSD(T)": 13.64}], "agreement": {"margin": 0.05, "all methods": {"on_each_member's_sign": {"agree": 3, "disagree": 0}, "on_each_pair's_order": {"agree": 3, "disagree": 0}}, "PBE0-D3(BJ) against ωB97M-V": {"on_each_member's_sign": {"agree": 3, "disagree": 0}, "on_each_pair's_order": {"agree": 3, "disagree": 0}, "mean_difference": -0.0367, "mean_absolute_difference_as_percent_of_the_mean_size": 0.3, "mean_absolute_difference_in_changes_between_members_as_percent_of_their_mean_size": 9.1}, "r²SCAN-D4 against ωB97M-V": {"on_each_member's_sign": {"agree": 3, "disagree": 0}, "on_each_pair's_order": {"agree": 3, "disagree": 0}, "mean_difference": 0.16, "mean_absolute_difference_as_percent_of_the_mean_size": 1.2, "mean_absolute_difference_in_changes_between_members_as_percent_of_their_mean_size": 21.2}, "B2GP-PLYP-D3(BJ) against ωB97M-V": {"on_each_member's_sign": {"agree": 3, "disagree": 0}, "on_each_pair's_order": {"agree": 3, "disagree": 0}, "mean_difference": -0.0233, "mean_absolute_difference_as_percent_of_the_mean_size": 0.2, "mean_absolute_difference_in_changes_between_members_as_percent_of_their_mean_size": 1.5}, "CCSD(T) against ωB97M-V": {"on_each_member's_sign": {"agree": 3, "disagree": 0}, "on_each_pair's_order": {"agree": 3, "disagree": 0}, "mean_difference": 0.0433, "mean_absolute_difference_as_percent_of_the_mean_size": 0.3, "mean_absolute_difference_in_changes_between_members_as_percent_of_their_mean_size": 3.0}}}, {"quantity": "the threshold at 0 K of dissociative attachment, with the electron on what remains, in eV", "methods_and_checks": ["A threshold is the least energy that an electron has to bring for the parts at rest, with no barrier or resonance calculated, and a negative one means that the step gives out energy. Single points in PySCF, in a triple-zeta basis with diffuse functions (quadruple zeta for CCSD(T)), on ωB97X-D3(BJ) structures, with a shared spin–orbit shift and, unless the value is vertical, zero-point energy. A member may never have been made. Each ion has the lowest form that any start reached. Other isomers weren't searched for, and may lie lower. Thresholds of attachment aren't checked against measurements."], "members": [{"member": "e⁻ + SbH2F → SbH2⁻ + F", "ωB97M-V": 2.98, "PBE0-D3(BJ)": 2.89, "r²SCAN-D4": 3.01, "B2GP-PLYP-D3(BJ)": 3.05, "CCSD(T)": 3.03}, {"member": "e⁻ + SbHF2 → SbHF⁻ + F", "ωB97M-V": 3.22, "PBE0-D3(BJ)": 3.16, "r²SCAN-D4": 3.33, "B2GP-PLYP-D3(BJ)": 3.29, "CCSD(T)": 3.31}, {"member": "e⁻ + SbF3 → SbF2⁻ + F", "ωB97M-V": 3.52, "PBE0-D3(BJ)": 3.48, "r²SCAN-D4": 3.7, "B2GP-PLYP-D3(BJ)": 3.6, "CCSD(T)": 3.65}], "agreement": {"margin": 0.05, "all methods": {"on_each_member's_sign": {"agree": 3, "disagree": 0}, "on_each_pair's_order": {"agree": 3, "disagree": 0}}, "PBE0-D3(BJ) against ωB97M-V": {"on_each_member's_sign": {"agree": 3, "disagree": 0}, "on_each_pair's_order": {"agree": 3, "disagree": 0}, "mean_difference": -0.0633, "mean_absolute_difference_as_percent_of_the_mean_size": 2.0, "mean_absolute_difference_in_changes_between_members_as_percent_of_their_mean_size": 9.3}, "r²SCAN-D4 against ωB97M-V": {"on_each_member's_sign": {"agree": 3, "disagree": 0}, "on_each_pair's_order": {"agree": 3, "disagree": 0}, "mean_difference": 0.107, "mean_absolute_difference_as_percent_of_the_mean_size": 3.3, "mean_absolute_difference_in_changes_between_members_as_percent_of_their_mean_size": 27.8}, "B2GP-PLYP-D3(BJ) against ωB97M-V": {"on_each_member's_sign": {"agree": 3, "disagree": 0}, "on_each_pair's_order": {"agree": 3, "disagree": 0}, "mean_difference": 0.0733, "mean_absolute_difference_as_percent_of_the_mean_size": 2.3, "mean_absolute_difference_in_changes_between_members_as_percent_of_their_mean_size": 1.9}, "CCSD(T) against ωB97M-V": {"on_each_member's_sign": {"agree": 3, "disagree": 0}, "on_each_pair's_order": {"agree": 3, "disagree": 0}, "mean_difference": 0.09, "mean_absolute_difference_as_percent_of_the_mean_size": 2.8, "mean_absolute_difference_in_changes_between_members_as_percent_of_their_mean_size": 14.8}}}]}